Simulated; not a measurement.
{"formula": "Ca3Pd5Ga6", "space_group": "Pmmn", "property": "Bader charges", "method": {"name": "r²SCAN, with Bader's analysis of the density", "program": "our DFT code", "known_error": "In our tests on over 100 crystals, our DFT code's and VASP's mean charges of an element differed by 0.01 e in the median, and by about 0.3 e at most, in perchlorates, where our DFT code's match a calculation with all the electrons."}, "notes": ["Sites are numbered by element in the order of the structure's list, and are given only where an element's atoms differ by 0.05 e or more.", "A Bader charge is not an oxidation state: in a salt it's usually smaller, and in an alloy it also counts how the atoms share the space.", "Our own script averages the atoms' charges, and gives any maximum of the density on a bond between two like atoms of a non-metal or metalloid to those atoms.", "Electrons between the atoms, as in an electride, count as an atom's unless the density has a maximum there."], "values": {"mean_charges_e": {"Ca": 1.39, "Pd": -0.97, "Ga": 0.11}, "charges_of_unlike_sites_e": {"Ca1": 1.43, "Ca2": 1.38, "Pd1": -0.79, "Pd2": -0.91, "Pd3": -1.12, "Ga1": 0.12, "Ga2": 0.17, "Ga3": 0.14, "Ga4": 0.05}, "mean_basin_volumes_Å3": {"Ca": 13.2, "Pd": 22.5, "Ga": 17.2}}, "structure": {"origin_choice": 2, "cell": {"a": 4.267, "b": 12.758, "c": 9.385}, "sites": [["Ca", "2a", 0.25, 0.25, 0.2386], ["Ca", "4e", 0.25, 0.5569, 0.2503], ["Pd", "2a", 0.25, 0.25, 0.7042], ["Pd", "4e", 0.25, 0.1348, 0.9639], ["Pd", "4e", 0.25, 0.5885, 0.6311], ["Ga", "2b", 0.25, 0.75, 0.0693], ["Ga", "2b", 0.25, 0.75, 0.4671], ["Ga", "4e", 0.25, 0.0997, 0.5169], ["Ga", "4e", 0.25, 0.5678, 0.9099]], "relaxed_in": "r²SCAN", "starting_structure": "a calculated one from the Alexandria database"}, "ground_state": {"method": "r²SCAN", "program": "our DFT code", "energy_above_hull_meV_per_atom": 24, "magnetic_order": "none"}, "run_times": {"this_property": ["Our DFT code, r²SCAN single point with Bader charges (28 atoms, 192 k-points): 57 s on 16 vCPUs (Intel Xeon)."]}}